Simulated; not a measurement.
{"formula": "MgBeSn2As4", "space_group": "I-4", "property": "spin–orbit splittings at the band edges", "method": {"name": "r²SCAN with spin–orbit coupling", "program": "dft", "known_error": "In our tests on 11 semiconductors with no atom heavier than tellurium, r²SCAN's split-off energies were typically 5% under the measured ones (in Carrier and Wei, arXiv:cond-mat/0403409), while its gaps are usually too narrow, and its spin splittings have had only one test against measurement (Sakano et al., arXiv:1205.3005)."}, "notes": ["The bands, and so the gap, were made self-consistent with spin–orbit coupling, with no atom moved.", "The remaining notes are on the crystal's structure and ground state.", "With spin–orbit coupling a gap in r²SCAN+rVV10 is usually too narrow, so it needn't be nearer the real one than the gap without."], "caution": "The crystal's structure or ground state is in some doubt; see the notes after the results.", "values": {"r²SCAN_gap_without_the_coupling_eV": 0.94, "r²SCAN_gap_with_the_coupling_eV": 0.84, "valence_top_at": "Γ", "conduction_bottom_at": "Γ", "valence_split_off_energy_eV": 0.31, "valence_spin_splitting_meV": 1, "valence_spin_splitting_coefficient_α_eV_Å": 0.1, "conduction_spin_splitting_meV": 0, "conduction_spin_splitting_coefficient_α_eV_Å": 0.12}, "structure": {"cell": {"a": 5.788, "c": 11.727}, "sites": [["Mg", "2a", 0, 0, 0], ["Be", "2c", 0, 0.5, 0.25], ["Sn", "2b", 0, 0, 0.5], ["Sn", "2d", 0, 0.5, 0.75], ["As", "8g", 0.2216, 0.2729, 0.1341]], "relaxed_in": "r²SCAN+rVV10", "starting_structure": "a calculated one from the Open Quantum Materials Database"}, "ground_state": {"method": "r²SCAN+rVV10", "program": "dft", "energy_above_hull_meV_per_atom": 23, "magnetic_order": "none"}, "notes_on_the_results": {"notes": ["Without the coupling, the valence edge at Γ has three levels within 98 meV. With it, the second pair of levels there lies 60 meV lower than the first, and the third 352 meV lower. That fits one threefold level which the crystal field has split, with a split-off energy of 311 meV, though the levels' orbitals weren't examined.", "Without the coupling, the conduction edge isn't a threefold level that lies clear of the other bands, so it gets no split-off energy.", "Spins at the valence edge: the band's two branches lie within 1 meV of each other. Near Γ they part by 2αk, with a linear coefficient α of 0.10 eV Å across [0 0 1] and next to nothing along it. The two branches carry next to no spin.", "Spins at the conduction edge: the band's two branches lie within 1 meV of each other. Near Γ they part by 2αk, with a linear coefficient α of 0.12 eV Å across [0 0 1] and next to nothing along it. The spins turn the opposite way to k as k goes round the point, in Dresselhaus's pattern. Their component along any one axis makes up at most 50% of their squared length, with each direction of k weighted by its splitting squared.", "The remaining notes are on the crystal's structure and ground state.", "At its size, the gap in r²SCAN+rVV10 is typically 20 to 40% too narrow, by our tests, and can be under half the real one."]}, "run_times": {"this_property": ["r²SCAN single point, 2 runs (8 atoms): 8 s (4×4×4 k-mesh) and 16 s (200 k-points) on 4 vCPUs.", "r²SCAN single point with band energies, 2 runs (8 atoms, 128 k-points): 9 s (bands at 8 k-points) and 23 s (bands at 97 k-points) on 4 vCPUs (AMD EPYC).", "r²SCAN+SOC single point with band energies (8 atoms, 75 k-points, with a search for the band edges): 83 s on 16 vCPUs (AMD EPYC).", "Together these used 26 vCPU-minutes."]}}